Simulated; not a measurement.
{"formula": "BaLa2MnSe5", "space_group": "I4/mcm", "property": "lattice thermal conductivity", "of": {"temperature_K": 600}, "method": {"name": "the phonons' Boltzmann equation with three-phonon, four-phonon and isotope scattering but none by spins, and wave-like tunnelling between branches, on forces from r²SCAN+rVV10", "program": "The DFT code, phono3py 4.13 and FourPhonon 1.3, with our own scripts for the force constants", "known_error": "In our test of r²SCAN near 300 K on 7 crystals with such strongly damped phonons, it was typically a factor of 1.4 from the measured value, and mostly too low. None of those was a metal or a magnet, or held hydrogen."}, "notes": ["The crystal is taken as perfectly ordered, and any mixing of its elements on one kind of site, as in a solid solution, would usually lower the conductivity, and greatly if their masses differ widely.", "The conductivity is a mean over directions, for the perfect lattice as it is at 0 K, whether or not that survives to this temperature.", "The force constants were fitted to the forces in 66 randomly displaced supercells, with Born charges found by perturbation theory with PBEsol+U, on the crystal as relaxed in that, with a U of 3.9 eV on Mn.", "The forces are those of the antiferromagnetic state that was calculated, at 0 K. Heat that the spins carry is left out, and so is their scattering of phonons. That scattering would lower the lattice's part, above all where the spins are disordered. In our test at 300 K, MnF₂, MnO and MnTe, and NiO and Fe₂O₃ with a U, came out at 0.7 to 1.4 times their measured conductivities, but Cr₂O₃ at 3.4 times.", "The strongest bonds set the cubic forces' share, which says little of a loosely held atom.", "The carriers' medians are weighted by the heat that each mode carries, and that of the free path needn't be the product of the other two. These medians follow whichever modes still carry the heat, so more scattering can raise them.", "Branches are counted from the lowest at each wavevector.", "The phonons' mesh has 490 wavevectors, and a listed mode's share of the heat is that of all its equivalent wavevectors together. The modes nearest Γ also stand for the longer waves that the mesh misses, so their shares, and those of the lowest frequencies, depend on the mesh. The four-phonon rates are sampled at random, so the lifetime and share of a mode that is scattered mostly that way can be far off.", "Tunnelling between branches is in the conductivity, and is left out of the shares of the heat and of the medians.", "An element's sites are numbered in the order in which the structure lists them.", "The heat capacity and the diffusivity too are the vibrations' alone.", "Wavevectors q are in the reciprocal axes of the conventional cell.", "The remaining notes are on the crystal's structure and ground state.", "Without a U, the gap in r²SCAN+rVV10 of a compound with moments on an open d shell can be several times too narrow.", "r²SCAN+rVV10 can choose the wrong magnetic order, or give one to a crystal that really has none."], "caution": "Some of these results are doubtful; see the notes after them.", "values": {"conductivity_W_per_m_K": 0.55, "conductivity_by_axis_W_per_m_K": {"a": 0.58, "b": 0.58, "c": 0.5}, "isotopically_pure_conductivity_W_per_m_K": 0.55, "conductivity_in_100_nm_grains_W_per_m_K": 0.51, "conductivity_by_axis_within_one_100_nm_grain_W_per_m_K": {"a": 0.54, "b": 0.54, "c": 0.46}, "frequency_below_which_heat_is_carried_in_100_nm_grains_cm-1": {"50%": 36, "90%": 130}, "percent_of_heat_by_the_lowest_three_branches_in_100_nm_grains": 63, "lattice_thermal_diffusivity_mm2_per_s": 0.37, "isochoric_heat_capacity_MJ_per_m3_K": 1.5, "heat_carriers": {"median_free_path_nm": 5.5, "median_speed_km_per_s": 1.9, "median_lifetime_ps": 3.1, "percent_of_heat_capacity_that_carries_half_the_heat": 0.85}, "frequency_below_which_heat_is_carried_cm-1": {"50%": 34, "90%": 121}, "percent_of_heat_by_frequency_cm-1": {"0 to 20": 23, "20 to 40": 38, "40 to 60": 11, "60 to 80": 8, "80 to 100": 6, "100 to 120": 4, "120 to 140": 3, "140 to 160": 2, "over 160": 5}, "percent_of_heat_by_branch": {"1": 19, "2": 26, "3": 21, "4": 4, "5": 0, "6": 1, "7 to 54": 27}, "modes_that_carry_the_most_heat": [{"branch": 3, "at": "q = (1/7, 0, 0)", "equivalent_wavevectors": 4, "frequency_cm-1": 22, "speed_km_per_s": 3.7, "lifetime_ps": 8.9, "percent_of_heat": 5.1}, {"branch": 2, "at": "q = (1/7, 0, 0)", "equivalent_wavevectors": 4, "frequency_cm-1": 13, "speed_km_per_s": 2.3, "lifetime_ps": 23, "percent_of_heat": 5.0}, {"branch": 3, "at": "q = (0, 0, 1/5)", "equivalent_wavevectors": 2, "frequency_cm-1": 18, "speed_km_per_s": 3.8, "lifetime_ps": 18, "percent_of_heat": 4.0}, {"branch": 1, "at": "q = (1/7, 0, 1/5)", "equivalent_wavevectors": 8, "frequency_cm-1": 16, "speed_km_per_s": 2.0, "lifetime_ps": 13, "percent_of_heat": 3.4}, {"branch": 3, "at": "q = (1/7, 0, 1/5)", "equivalent_wavevectors": 8, "frequency_cm-1": 28, "speed_km_per_s": 3.5, "lifetime_ps": 3.6, "percent_of_heat": 3.0}, {"branch": 3, "at": "q = (1/7, 1/7, 1/5)", "equivalent_wavevectors": 8, "frequency_cm-1": 36, "speed_km_per_s": 3.6, "lifetime_ps": 4.0, "percent_of_heat": 3.0}, {"branch": 2, "at": "q = (1/7, 0, 1/5)", "equivalent_wavevectors": 8, "frequency_cm-1": 17, "speed_km_per_s": 2.2, "lifetime_ps": 8.9, "percent_of_heat": 2.9}, {"branch": 3, "at": "q = (1/7, 1/7, 0)", "equivalent_wavevectors": 4, "frequency_cm-1": 32, "speed_km_per_s": 3.7, "lifetime_ps": 5.3, "percent_of_heat": 2.5}], "heat_capacity_weighted_anharmonic_linewidth_percent_of_frequency": 7.7, "that_linewidth_without_four_phonon_scattering_percent": 4.6, "cubic_forces_at_classical_thermal_displacements_percent_of_harmonic": 27, "four_phonon_percent_of_heat_carrying_phonons_scattering": 22, "tunnelling_percent_of_conductivity": 40}, "structure": {"cell": {"a": 8.274, "c": 14.383}, "sites": [["Ba", "4a", 0, 0, 0.25], ["La", "8h", 0.1591, 0.6591, 0], ["Mn", "4b", 0, 0.5, 0.25], ["Se", "4c", 0, 0, 0], ["Se", "16l", 0.1545, 0.6545, 0.3642]], "relaxed_in": "r²SCAN+rVV10", "starting_structure": "a guess, made by putting other elements into another crystal's structure, and relaxing or resizing it with learned potentials"}, "ground_state": {"method": "r²SCAN+rVV10", "program": "dft", "energy_above_hull_meV_per_atom": 0, "magnetic_order": "antiferromagnetic"}, "notes_on_the_results": {"notes": ["The conductivity would be 23% higher without four-phonon scattering, and unchanged in the relaxation-time approximation.", "Our own correction for the longest sound waves, which phono3py's mesh samples poorly, gives 8% of the conductivity.", "The grains' walls are taken to scatter every phonon. The conductivity in grains includes 0.22 W/(m K) of tunnelling, which was calculated again with the walls' scattering added to the modes' widths. The values by axis within one grain include tunnelling.", "Tunnelling isn't calculated again for the mean values without four-phonon scattering and with one isotope of each element, but is held at 0.22 W/(m K).", "By the fitted force constants, the lowest optical mode at Γ is 54 cm⁻¹, with 100% of its kinetic energy on Se (57% on Se1 and 43% on Se2); and the lowest mode of the waves that double the cell, at the zone-boundary point q = (0, 0, 1), is 35 cm⁻¹, moving the atoms mostly perpendicular to c, with 47% of its kinetic energy on Se (38% on Se2) and 42% on La. Under 40 cm⁻¹ the fit can be off by tens of cm⁻¹, and can hide a weak instability. A mode can be low because its atoms are heavy, so these shares needn't show which atom is held most loosely.", "At 600 K its phonons are strongly damped. Heat then also shifts their frequencies, which is left out, and can change the value by a third or more.", "A separate calculation of its harmonic spectrum, by frozen waves, found no imaginary mode at its own wavevectors."]}, "run_times": {"this_property": ["Drawing of randomly displaced supercells: 1 s on 4 vCPUs (AMD EPYC).", "r²SCAN+rVV10 single point, 70 runs (spin-polarised): from 21 s (54 atoms, 4 k-points) to 3.0 min (90 atoms, 12 k-points) on 16 vCPUs, summing to 70 min.", "PBEsol+U single point, 2 runs (18 atoms, spin-polarised): 22 s (3×3×3 k-mesh) and 41 s (75 k-points) on 4 vCPUs (AMD EPYC).", "PBEsol+U relaxation (18 atoms, 3×3×3 k-mesh, spin-polarised, 5 steps): 13 s on 16 vCPUs (AMD EPYC).", "PBEsol+U single point with band energies (18 atoms, 75 k-points, bands at 38 k-points, spin-polarised): 40 s on 16 vCPUs (AMD EPYC).", "PBEsol+U single point with band energies (18 atoms, 75 k-points, bands at 10 k-points, spin-polarised): 61 s on 4 vCPUs (AMD EPYC).", "PBEsol+U DFPT permittivity and Born charges with their ground state (18 atoms, 75 k-points, further k-points of its own for the field's response, spin-polarised): 2.6 min on 16 vCPUs (AMD EPYC).", "phono3py and FourPhonon, phonon Boltzmann transport with three-phonon scattering and randomly sampled four-phonon processes, after a fit of force constants to given forces (18 atoms, 490 three-phonon q-points): 5.3 min on 16 vCPUs (AMD EPYC).", "Together these used 21 vCPU-hours."]}}